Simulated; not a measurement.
{"formula": "Ca3Ag4Sn7", "space_group": "C2/m", "property": "plasma frequency and Fermi velocity", "method": {"name": "r²SCAN", "program": "The DFT code and BoltzTraP2 26.3.1", "known_error": "In our tests on 28 metals, its plasma frequencies missed the measured ones by 13% in the median and were mostly too high, most of all in the magnets Fe and FeSn, at 1.7 and 2.6 times the measured."}, "notes": ["BoltzTraP2 interpolated the bands from 3562 irreducible k-points. The sums over the Fermi surface are at 300 K, without spin–orbit coupling. The plasma frequency is Drude's, unscreened. All electrons are taken to have one mean free path λ, which isn't calculated. Correlations that make electrons heavier are left out.", "The remaining notes are on the crystal's structure and ground state.", "r²SCAN puts grey tin, the reference for Sn, about 0.1 eV per atom too far below white tin, the metal (against the real difference in Mehl et al., arXiv:2010.07168). So a metal's formation energy can be about 0.1 eV too high for each Sn atom, as our fit to measured intermetallics also finds, with a wide scatter. That changes its energy above the hull only where elemental Sn is a competing phase."], "structure": {"cell": {"a": 16.978, "b": 4.706, "c": 10.89, "beta": 126.71}, "sites": [["Ca", "2a", 0, 0, 0], ["Ca", "4i", 0.3051, 0, 0.3154], ["Ag", "4i", 0.1472, 0, 0.4264], ["Ag", "4i", 0.3466, 0, 0.961], ["Sn", "2c", 0, 0, 0.5], ["Sn", "4i", 0.1595, 0, 0.898], ["Sn", "4i", 0.3403, 0, 0.7086], ["Sn", "4i", 0.4906, 0, 0.2905]], "relaxed_in": "r²SCAN", "starting_structure": "a calculated one from the Alexandria database"}, "values": {"plasma_frequency_eV": 3.73, "rms_fermi_velocity_1e5_m_per_s": 6.7, "resistivity_times_mean_free_path_1e-16_ohm_m2": 25.3, "lowest_plasma_frequency_eV": 2.87, "highest_plasma_frequency_eV": 4.32, "resistivity_times_mean_free_path_along_best_axis_1e-16_ohm_m2": 19.2, "resistivity_times_mean_free_path_along_worst_axis_1e-16_ohm_m2": 38.4}, "ground_state": {"method": "r²SCAN", "program": "dft", "energy_above_hull_meV_per_atom": 59, "magnetic_order": "none"}, "notes_on_the_results": {"notes": ["The plasma frequency is 4.32 eV along b, 3.86 at 22° from the normal to the ab plane and 2.87 at 2° from [10−1], with a root mean square of 3.73. On their own k-mesh, these sums have 0.30 states per eV and atom at the Fermi level.", "The resistivity times λ is 19.2 × 10⁻¹⁶ Ω m² along b, 24.7 at 21° from [101] and 38.4 at 9° from [10−1], with a harmonic mean of 25.3."]}, "run_times": {"this_property": ["r²SCAN single point with band energies, 11 runs (14 atoms, 135 k-points): from 19 s (bands at 69 k-points) to 85 s (bands at 1,231 k-points) on 16 vCPUs (AMD EPYC), summing to 11 min.", "BoltzTraP2, band interpolation and Boltzmann transport, 4 runs (14 atoms): from 3 s (6 bands, 457 irreducible k-points) to 8 s (6 bands, 1,231 irreducible k-points) on 4 vCPUs (AMD EPYC), summing to 20 s.", "BoltzTraP2, band interpolation and Boltzmann transport (14 atoms, 6 bands, 3,562 irreducible k-points): 98 s on 32 vCPUs (AMD EPYC).", "Together these used 3.8 vCPU-hours."]}}